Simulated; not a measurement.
{"material": "amorphous Hf₀.₆Si₀.₄O₂ on GaP", "family": "amorphous insulators on silicon, germanium and other cubic channels", "design": {"channel": "GaP", "host": "Hf", "guest": "Si", "share": 0.4, "nitrogen": 0}, "what": "one cell of amorphous Hf₀.₆Si₀.₄O₂", "formula": "Hf21O70Si14", "method": "Quenched from the melt with the learned potential PET-MAD, which also gave the vibrations, and relaxed with its cell in r²SCAN (our DFT code). The gap with vibrations is from one snapshot, so its difference from the gap at rest is noisy. A gap is at Γ. It passes over one filled level for every 20 anions, and up to as many empty ones that are spread over fewer than ten atoms. The optical permittivity is from r²SCAN in VASP.", "check_against_measurements": {"summary": "This method failed its check, against internal photoemission from one group on 12 channels and photoemission from seven groups on silicon. Between channels, a change in the insulator's conduction edge over the channel's valence edge was 0.68 eV off (root mean square), where 0.5 was allowed and predicting no change gives 0.70. A change of insulator was 0.69 eV off for electrons, against 0.64, and 0.87 for holes, against 0.92. Without silica, both were about twice as far off as predicting no change. Against internal photoemission, the conduction edges of insulators other than silica lay 0.5 eV too low on silicon, on average, and 0.5 eV too high on germanium. Barriers for holes were 0.7 eV too high on average, and Al₂O₃'s and HfO₂'s on silicon 0.9 to 2.3 eV too high. Nine of the alloy channels weren't compared, SiGe among them. The channel's gap, which the barrier for electrons subtracts, is unchecked, as are the density, the permittivity and the bonds.", "properties": {}}, "caveats": ["By our own rule, a cell is partly crystallised if its cations' strongest Bragg peak is over half a perfect crystal's. Glassy ones have 0.15 to 0.4 of it, and some lie between.", "The hybrid's gaps of these glasses can miss those of real films by about 2 eV either way. Silica's is 9.9 eV against a measured 8.9 (Afanas'ev and Stesmans, 2000)."], "quench_ps": 13.8, "partly_crystallised": false, "density_g_cm3": 6.042, "optical_permittivity_zz": 3.193, "gap_ev": {"r2scan": 5.042, "hse06": 6.182, "dielectric_dependent_pbe0": 7.584, "dielectric_dependent_pbe0_with_vibrations": 7.443}, "cations": {"Hf": {"anions_around": 6.143, "median_bond_angstrom": 2.113}, "Si": {"anions_around": 4.0, "median_bond_angstrom": 1.627}}, "largest_force_left_ev_angstrom": 0.032, "structure_from_learned_potential": {"lattice_angstrom": [[11.315, 0.0, 0.0], [0.0, 11.315, 0.0], [0.0, 0.0, 11.315]], "sites_fractional": [["Hf", 0.1609, 0.2907, 0.6243], ["O", 0.9059, 0.8597, 0.7208], ["Hf", 0.2777, 0.8157, 0.0347], ["Si", 0.0299, 0.3271, 0.8722], ["Hf", 0.748, 0.67, 0.4292], ["O", 0.3534, 0.183, 0.5301], ["O", 0.0964, 0.208, 0.9145], ["Si", 0.8526, 0.7639, 0.8137], ["Si", 0.1603, 0.9555, 0.3948], ["O", 0.6127, 0.6448, 0.5504], ["Si", 0.0334, 0.693, 0.1493], ["O", 0.5726, 0.3288, 0.1913], ["O", 0.5256, 0.1741, 0.6919], ["O", 0.714, 0.1463, 0.8062], ["O", 0.4886, 0.554, 0.2292], ["O", 0.0944, 0.2514, 0.1976], ["O", 0.6277, 0.7056, 0.0445], ["Hf", 0.3834, 0.0725, 0.1032], ["O", 0.1107, 0.6166, 0.2499], ["O", 0.2403, 0.9848, 0.0147], ["O", 0.3413, 0.6931, 0.1532], ["Hf", 0.1995, 0.2864, 0.0658], ["O", 0.6889, 0.7284, 0.2719], ["Hf", 0.6209, 0.59, 0.9004], ["Hf", 0.2958, 0.2035, 0.3611], ["O", 0.5413, 0.1301, 0.0524], ["Si", 0.4183, 0.9457, 0.3961], ["O", 0.4345, 0.8918, 0.1101], ["O", 0.2556, 0.4463, 0.0994], ["O", 0.7443, 0.3139, 0.624], ["O", 0.7721, 0.497, 0.9212], ["O", 0.0468, 0.0165, 0.4633], ["O", 0.9225, 0.6096, 0.1003], ["O", 0.9739, 0.3457, 0.586], ["Hf", 0.9533, 0.5032, 0.6801], ["O", 0.7135, 0.0006, 0.3569], ["O", 0.4704, 0.4598, 0.5214], ["Si", 0.3361, 0.4718, 0.4757], ["Hf", 0.7238, 0.3179, 0.8272], ["O", 0.7134, 0.1711, 0.2105], ["O", 0.0649, 0.6016, 0.5963], ["O", 0.3243, 0.2215, 0.1845], ["Hf", 0.5117, 0.7479, 0.1919], ["Hf", 0.8663, 0.4512, 0.0659], ["O", 0.5202, 0.9714, 0.4936], ["Hf", 0.5914, 0.785, 0.665], ["O", 0.1188, 0.1216, 0.6918], ["O", 0.4985, 0.6526, 0.7842], ["Hf", 0.0133, 0.9905, 0.6406], ["O", 0.2486, 0.663, 0.7426], ["O", 0.9196, 0.675, 0.4139], ["O", 0.9035, 0.127, 0.621], ["O", 0.4575, 0.8215, 0.3393], ["Si", 0.6636, 0.9721, 0.4843], ["Si", 0.774, 0.0377, 0.2344], ["O", 0.2893, 0.9485, 0.4604], ["O", 0.2737, 0.5939, 0.4186], ["O", 0.357, 0.7944, 0.888], ["O", 0.9541, 0.6549, 0.7974], ["O", 0.7126, 0.4887, 0.171], ["Si", 0.3734, 0.7264, 0.7642], ["O", 0.1391, 0.829, 0.3369], ["O", 0.7189, 0.2885, 0.0097], ["O", 0.8913, 0.3585, 0.2182], ["Si", 0.5706, 0.4711, 0.146], ["Hf", 0.0989, 0.7482, 0.7242], ["O", 0.8516, 0.2437, 0.4207], ["O", 0.3128, 0.1793, 0.9705], ["O", 0.9486, 0.7997, 0.1922], ["O", 0.8977, 0.3318, 0.8158], ["O", 0.736, 0.9443, 0.1357], ["Hf", 0.0187, 0.1718, 0.3269], ["O", 0.0932, 0.8225, 0.5665], ["Hf", 0.749, 0.3472, 0.3042], ["Hf", 0.7925, 0.7809, 0.1121], ["O", 0.418, 0.8009, 0.6518], ["Hf", 0.2203, 0.0775, 0.8418], ["O", 0.4135, 0.0569, 0.3015], ["Hf", 0.2874, 0.5453, 0.2338], ["O", 0.6106, 0.9443, 0.7379], ["O", 0.8493, 0.8032, 0.9488], ["O", 0.8052, 0.5475, 0.6107], ["Si", 0.863, 0.2512, 0.5675], ["O", 0.3499, 0.033, 0.7335], ["O", 0.248, 0.4295, 0.5758], ["Si", 0.6357, 0.0806, 0.708], ["O", 0.3253, 0.3902, 0.352], ["O", 0.1393, 0.2445, 0.4463], ["O", 0.7087, 0.8394, 0.5211], ["O", 0.9111, 0.062, 0.2446], ["O", 0.1227, 0.7313, 0.0452], ["O", 0.7188, 0.7145, 0.7841], ["O", 0.2967, 0.2457, 0.7399], ["Hf", 0.634, 0.4711, 0.5881], ["O", 0.1753, 0.0661, 0.3003], ["O", 0.5341, 0.4804, 0.01], ["Hf", 0.0923, 0.6875, 0.434], ["O", 0.6133, 0.4446, 0.7656], ["O", 0.6971, 0.0749, 0.5759], ["O", 0.7117, 0.4787, 0.4126], ["Si", 0.6308, 0.2237, 0.1016], ["O", 0.025, 0.3963, 0.9983], ["O", 0.125, 0.9153, 0.7857], ["Si", 0.3859, 0.156, 0.6692], ["O", 0.0992, 0.3977, 0.7686]]}, "structure_after_r2scan": {"lattice_angstrom": [[11.379, 0.403, -0.004], [0.403, 11.341, 0.086], [-0.004, 0.086, 11.219]], "sites_fractional": [["Hf", 0.1557, 0.2849, 0.6156], ["O", 0.9085, 0.8611, 0.7267], ["Hf", 0.2701, 0.8199, 0.0374], ["Si", 0.0286, 0.3196, 0.8744], ["Hf", 0.7531, 0.6651, 0.4372], ["O", 0.3272, 0.1828, 0.5258], ["O", 0.1105, 0.2072, 0.9216], ["Si", 0.8501, 0.7657, 0.8141], ["Si", 0.1604, 0.9624, 0.3933], ["O", 0.6038, 0.6476, 0.5497], ["Si", 0.0332, 0.6944, 0.1451], ["O", 0.5701, 0.3288, 0.1907], ["O", 0.5154, 0.1719, 0.6696], ["O", 0.6953, 0.1479, 0.8037], ["O", 0.4909, 0.551, 0.2297], ["O", 0.1241, 0.2704, 0.2049], ["O", 0.6312, 0.7046, 0.0471], ["Hf", 0.3916, 0.0651, 0.1019], ["O", 0.1141, 0.6199, 0.2479], ["O", 0.2355, 0.9909, 0.0235], ["O", 0.3382, 0.6962, 0.1574], ["Hf", 0.2162, 0.2935, 0.0584], ["O", 0.6905, 0.7242, 0.2737], ["Hf", 0.63, 0.595, 0.9002], ["Hf", 0.2809, 0.2089, 0.3459], ["O", 0.5494, 0.1192, 0.0649], ["Si", 0.4187, 0.9426, 0.3964], ["O", 0.4349, 0.8838, 0.106], ["O", 0.2658, 0.4522, 0.0927], ["O", 0.7419, 0.3185, 0.6268], ["O", 0.7825, 0.491, 0.9257], ["O", 0.0512, 0.0273, 0.4683], ["O", 0.9271, 0.6076, 0.1051], ["O", 0.9674, 0.3468, 0.5893], ["Hf", 0.9557, 0.5126, 0.6733], ["O", 0.7393, 0.9885, 0.3631], ["O", 0.4636, 0.4579, 0.5266], ["Si", 0.3292, 0.4689, 0.4787], ["Hf", 0.7254, 0.3124, 0.8309], ["O", 0.7136, 0.169, 0.2221], ["O", 0.0673, 0.6056, 0.5964], ["O", 0.3399, 0.2242, 0.1766], ["Hf", 0.5109, 0.7396, 0.1942], ["Hf", 0.8756, 0.4528, 0.0721], ["O", 0.5279, 0.9671, 0.4857], ["Hf", 0.5844, 0.789, 0.664], ["O", 0.1151, 0.1234, 0.6955], ["O", 0.5005, 0.6672, 0.7917], ["Hf", 0.0157, 0.9944, 0.6438], ["O", 0.2536, 0.665, 0.7426], ["O", 0.922, 0.6751, 0.4119], ["O", 0.8976, 0.1298, 0.6307], ["O", 0.4583, 0.8163, 0.3415], ["Si", 0.6721, 0.9653, 0.484], ["Si", 0.7884, 0.0363, 0.2386], ["O", 0.2898, 0.9478, 0.4594], ["O", 0.2691, 0.5954, 0.4203], ["O", 0.343, 0.8066, 0.8849], ["O", 0.9533, 0.6519, 0.7979], ["O", 0.7147, 0.4783, 0.1704], ["Si", 0.3692, 0.7351, 0.7636], ["O", 0.1374, 0.837, 0.3382], ["O", 0.7102, 0.2785, 0.0105], ["O", 0.8969, 0.3377, 0.2205], ["Si", 0.5728, 0.4683, 0.1425], ["Hf", 0.0958, 0.7473, 0.728], ["O", 0.852, 0.244, 0.4243], ["O", 0.3265, 0.1707, 0.9642], ["O", 0.9447, 0.8005, 0.1913], ["O", 0.8975, 0.2981, 0.8334], ["O", 0.7446, 0.9516, 0.1378], ["Hf", 0.0137, 0.1921, 0.3121], ["O", 0.0889, 0.8233, 0.5689], ["Hf", 0.7458, 0.3422, 0.3043], ["Hf", 0.7876, 0.7833, 0.1172], ["O", 0.4107, 0.8065, 0.6482], ["Hf", 0.2239, 0.0724, 0.843], ["O", 0.4077, 0.0527, 0.2992], ["Hf", 0.2895, 0.5458, 0.2313], ["O", 0.6037, 0.9457, 0.7369], ["O", 0.8422, 0.7993, 0.951], ["O", 0.8056, 0.5542, 0.5976], ["Si", 0.8628, 0.2552, 0.5713], ["O", 0.3518, 0.0299, 0.7289], ["O", 0.2388, 0.4246, 0.5737], ["Si", 0.6283, 0.0799, 0.703], ["O", 0.3237, 0.391, 0.3521], ["O", 0.1238, 0.2545, 0.4372], ["O", 0.7139, 0.8302, 0.5272], ["O", 0.9216, 0.0682, 0.24], ["O", 0.1198, 0.7346, 0.0404], ["O", 0.721, 0.7167, 0.7813], ["O", 0.2889, 0.2423, 0.7392], ["Hf", 0.6267, 0.4753, 0.5865], ["O", 0.1713, 0.0707, 0.2948], ["O", 0.5398, 0.4881, 0.0059], ["Hf", 0.093, 0.695, 0.4327], ["O", 0.6219, 0.456, 0.7682], ["O", 0.6988, 0.067, 0.5753], ["O", 0.7065, 0.4733, 0.4128], ["Si", 0.6299, 0.2168, 0.1068], ["O", 0.0296, 0.3956, 0.9974], ["O", 0.1259, 0.9134, 0.7865], ["Si", 0.3773, 0.153, 0.6623], ["O", 0.085, 0.3942, 0.7673]]}, "run_times": ["r²SCAN and HSE06 on the channel's crystal in our DFT code (8 atoms): 15 s on 16 vCPUs (AMD EPYC).", "melt, quench and vibrations of the glass with PET-MAD, 6 runs (105 atoms): 1,187 to 1,259 s each on 4 vCPUs (Intel Xeon).", "r²SCAN relaxation of the glass in our DFT code, 6 runs (105 atoms): 178 to 429 s each on 16 vCPUs (AMD EPYC, Intel Xeon).", "levels of the glass in our DFT code, once with HSE06 and twice with dielectric-dependent PBE0, 6 runs (105 atoms): 356 to 573 s each on 16 vCPUs (AMD EPYC, Intel Xeon).", "melt and quench of the insulator on the channel with PET-MAD, 10 runs (220 atoms): 977 to 1,707 s each on 16 vCPUs (AMD EPYC).", "r²SCAN relaxation of the stack in our DFT code, 10 runs (220 atoms): 236 to 488 s each on 16 vCPUs (Intel Xeon)."]}